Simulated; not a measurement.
{"formula": "Ba3Lu4O9", "space_group": "R32", "property": "electric field gradients and quadrupole couplings", "method": {"name": "r²SCAN", "program": "dft", "known_error": "In our tests on 74 crystals, 83 quadrupole couplings of various elements lay typically 10% from the measured ones, and within 25% four times in five, though small ones can be far off."}, "notes": ["The gradients are for atoms at rest. Vzz is the tensor's principal value of largest size. A coupling is the size of eQVzz/h, for the isotope's tabulated quadrupole moment Q (Stone, IAEA, INDC(NDS)-0833, 2021). A site's number counts its element's sites in the structure's order.", "Spin–orbit coupling is left out, which can move the gradients at and beside Lu. In our tests it moved some heavy elements' by next to nothing, and Bi's in Bi₂Se₃ by over half.", "The remaining notes are on the crystal's structure and ground state.", "The gap in r²SCAN is typically 20 to 30% too narrow, by our tests."], "structure": {"cell": {"a": 6, "c": 24.89}, "sites": [["Ba", "3a", 0, 0, 0], ["Ba", "6c", 0, 0, 0.4183], ["Lu", "6c", 0, 0, 0.157], ["Lu", "6c", 0, 0, 0.2819], ["O", "9d", 0.5498, 0, 0], ["O", "18f", 0.0122, 0.4611, 0.4436]], "relaxed_in": "r²SCAN", "starting_structure": "a calculated one from the Open Quantum Materials Database"}, "values": {"sites": {"Ba1": {"Vzz_1e21_V_per_m2": 13.7, "asymmetry": 0.0, "isotope": "137Ba", "quadrupole_coupling_size_MHz": 78.5, "highest_NQR_line_MHz": 39.2}, "Ba2": {"Vzz_1e21_V_per_m2": 12.7, "asymmetry": 0.0, "isotope": "137Ba", "quadrupole_coupling_size_MHz": 72.5, "highest_NQR_line_MHz": 36.3}, "Lu1": {"Vzz_1e21_V_per_m2": -14.4, "asymmetry": 0.0, "isotope": "175Lu", "quadrupole_coupling_size_MHz": 1213, "highest_NQR_line_MHz": 260}, "Lu2": {"Vzz_1e21_V_per_m2": -11.1, "asymmetry": 0.0, "isotope": "175Lu", "quadrupole_coupling_size_MHz": 936, "highest_NQR_line_MHz": 201}, "O1": {"Vzz_1e21_V_per_m2": -1.86, "asymmetry": 0.04, "Vzz_axis": "at 14° to its shortest bond (to Lu)", "isotope": "17O", "quadrupole_coupling_size_MHz": 1.15, "highest_NQR_line_MHz": 0.345}, "O2": {"Vzz_1e21_V_per_m2": -1.74, "asymmetry": 0.24, "Vzz_axis": "towards a neighbouring Lu", "isotope": "17O", "quadrupole_coupling_size_MHz": 1.08, "highest_NQR_line_MHz": 0.319}}}, "ground_state": {"method": "r²SCAN", "program": "dft", "energy_above_hull_meV_per_atom": 8, "magnetic_order": "none"}, "notes_on_the_results": {"notes": ["By Löwdin's projections, O1's p orbital along the axis of Vzz holds 1.68 electrons, and the two across it 1.65 each on average; O2's p orbital along the axis of Vzz holds 1.68 electrons, and the two across it 1.66 each on average. These counts move charge from anions to cations, so they compare only between sites with like neighbours, and to about 0.03 electron. So small an imbalance says little about the gradient.", "The remaining notes are on the crystal's structure and ground state.", "The crystal lies 8 meV per atom above another structure of this formula, one from the Materials Project in space group R3."]}, "run_times": {"this_property": ["r²SCAN single point with electric field gradients (16 atoms, 196 k-points): 32 s on 4 vCPUs (AMD EPYC).", "r²SCAN single point (16 atoms, 196 k-points): 69 s on 4 vCPUs (Intel Xeon).", "Together these used 6.7 vCPU-minutes."]}}